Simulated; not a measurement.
{"formula": "TlInSe2", "space_group": "I4/mcm", "property": "the elastic constants, and the bulk, shear and Young's moduli", "method": {"name": "small strains, starting from the crystal as relaxed in optB88-vdW", "program": "VASP 6.6.1", "run_in": "optB88-vdW", "as_run": ["VASP strained the relaxed crystal, in optB88-vdW."], "in_general": "The cell is strained slightly along each independent direction, its atoms are relaxed, and the elastic constants are read from the stresses, in the ground state's own method and magnetic order. The moduli are Hill's means for a dense polycrystal at 0 K. They say how a perfect crystal gives at first, and nothing of when it yields or breaks. Our DFT code, VASP or ABINIT gives the forces and stresses, and our own scripts fit the constants to them. Outside our DFT code they also relax the atoms, and they correct VASP's stress for its cutoff."}, "notes": ["VASP strained the relaxed crystal, in optB88-vdW."], "structure": {"cell": {"a": 8.148, "c": 6.953}, "sites": [["Tl", "4a", 0, 0, 0.25], ["In", "4b", 0, 0.5, 0.25], ["Se", "8h", 0.1743, 0.6743, 0]], "relaxed_in": "optB88-vdW", "starting_structure": "a measured one from the Crystallography Open Database"}, "values": {"bulk_modulus_in_GPa": 28, "shear_modulus_in_GPa": 14, "Young's_modulus_in_GPa": 35}, "notes_on_the_results": {"notes": ["Elastic constants in GPa (atoms relaxed under strains of about 1%, x along a and y in the plane of a and b): C₁₁ = 42.9, C₁₂ = 17.6, C₁₃ = 15.9, C₃₃ = 73.7, C₄₄ = 11.8, C₆₆ = 11.1.", "A polycrystal, by Hill's mean: bulk modulus 28.0 GPa, shear modulus 13.7 GPa, Young's modulus 35.3 GPa, Poisson's ratio 0.29."]}, "run_times": {"this_calculation": ["The learned potential PET-OMat, finite-difference Hessian to precondition DFT's relaxation, 5 runs (8 atoms): 9 to 11 s each on 4 vCPUs (AMD EPYC), summing to 50 s.", "VASP, optB88-vdW relaxation in a fixed cell for the elastic constants, 5 runs (8 atoms, 6×6×6 k-mesh): from 95 s (1 step) to 9.9 min (3 steps) on 16 vCPUs, summing to 26 min.", "Together these used 7.0 vCPU-hours."]}}